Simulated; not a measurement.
{"film": "amorphous In–Ga–Zn oxide (In:Ga:Zn = 2:3:1)", "defect": "an oxygen vacancy", "series": "Oxygen vacancies in amorphous In–Ga–Zn oxide (In:Ga:Zn = 2:3:1), from site to site", "method": "Plane-wave PAW DFT in our DFT code, at the one k-point (¼, ¼, ¼) and at the film's own fixed lattice. r²SCAN found the structures, with the middle of a smooth cutoff at 330 eV in the searches and then at 540 eV. HSE06, DD-PBE0 and HISS are single points at those structures, at 510 eV. DD-PBE0 has 1/ε∞ = 0.282 of exact exchange, by the film's calculated ε∞, and HISS is a double range-separated hybrid. An even number of electrons was relaxed without spin, and then tested for a lower magnetic state in r²SCAN, but in the hybrids only at saddles with a narrow gap. \"HSE06, relaxed\" is no single point, but has each structure converged again in HSE06. At each charge DFT relaxed starting structures about the site, and for a full shell that stayed there a learned potential proposed more. The lowest form at the site was taken, which needn't be the lowest in the cell. Where hops were searched, it then settled, step by step, into any lower minimum that it reaches with its electrons kept, either over less than 0.2 eV or, if that minimum is no hop away, by a way no higher than its lowest hop. Values are for the settled form unless they say otherwise. A vacancy lies at that O site of the perfect film which is left over when all O are matched to those by the least movement, so it can move while trapped electrons stay on some of the same metals. An ionised one often settles at another site, and its main level then includes that move. Annealing, which wasn't done, would let an ionised one find lower sites and the glass close up further about it, and so raise its levels. A formation energy has the Fermi level at the conduction edge, counts O from ½O₂ and H from ½H₂ at rest, and has Kumagai and Oba's correction for a charge's images. A level (q/q′) is the Fermi level at which those charges tie. Levels are counted from the same method's conduction edge in the perfect cell, with its atoms at rest, so a negative one is in the gap and a positive one in the band. That edge is at Γ, from a 2×2×2 mesh. Electrons that spread over more than a quarter of the atoms are the band's, and give no value. Atoms' shares and charges, lengths and harmonic wavenumbers are r²SCAN's. A free energy adds the ideal gas and three modes for each atom that comes or goes, and no other change in the film's vibrations or edges. To see whether the glass itself had relaxed, each full shell's form was undone, with any missing O put back in the best of up to 25 holes. A form one hop away wasn't, and may include such a gain. It's the end of one of the lowest few hops, and others may end lower. In, Ga and Zn count as bonded to O within 2.65, 2.35 and 2.5 Å, and to H within 2.45, 2.2 and 2.25. A bond to O is broken or made if it passes that by 0.15 Å on both sides. Coordinates are in Å from the O, the vacant site, the H or the middle of two H.", "film's_making": "The film is modelled by 8 cubic, periodic and stoichiometric cells of 174 atoms, with no surface and no hydrogen of their own. A learned potential cooled each from a melt, at 10 K/ps from 1,900 to 700 K, at no pressure. r²SCAN relaxed the cells to zero pressure, though a cube keeps a shear stress of about 1 GPa, and aged them: it put a vacancy (neutral, and +2) or a proton at each O, or a hydride beside each metal atom, relaxed, undid that and relaxed again, and kept any form that was over 0.04 eV lower with no O–O or metal–metal bond. A wider search can still find lower ones. A sputtered or ALD film isn't made so, and its structure may differ.", "known_errors": "At 34 sites r²SCAN's search was repeated with twice the effort and another seed. Of their 60 forms, 49 kept their energy within 0.05 eV. Seven came out lower, by up to 0.4 eV (about 30% of r²SCAN's gap), and four higher, by up to 0.75. Forms in five compositions were relaxed again in cells eight times as large, in r²SCAN at the lower cutoff and with no new search. Some bare vacancies then gave their electrons to the band, and fell by 0.4 to 1.5 eV (30% of r²SCAN's gap or more), so the small cell can hold forms that a film wouldn't. They were all three neutral ones whose filled level lay within 0.3 eV of the conduction edge, three of 13 from there to 0.7, and seven of nine at +1 within 0.6, but none of 13 deeper forms. With electrons kept at the defect, 39 levels moved by 0.05 eV (root mean square; 4% of that gap), and 81 formation energies by 0.06, but 20 others, in which more than five atoms move over 0.5 Å, by 0.18 (15%). At the same structures, 16 r²SCAN levels differed in VASP by 0.04 eV, and 40 formation energies by 0.07 (root mean squares; 3 and 5% of the gap). From each method's conduction edge, 29 levels lay on average 0.57 eV higher in r²SCAN than in the RPA with G₀W₀'s edge, and 0.40 higher in HSE06 (19 and 14% of G₀W₀'s gap). DD-PBE0's and HISS's differed from the RPA's by 2 and 5% of it (root mean squares), though their gaps are 17% wider. Where the ionised vacancy barely stays at its site, how far it settles depends on the search. ", "lab_check": "We found no measured thermodynamic level or formation energy of this defect in an amorphous film, so those and their trends with composition are unchecked. In crystalline ZnO, each method makes the vacancy deep, with no stable +1 charge, as is observed. Its filled level's depth there was 32% (1.0 eV) less than its absorption peak's energy in HSE06, which misses our bar of 0.8 eV, and 9 to 11% less in DD-PBE0 and HISS. With no bar set, 53 neutral vacancies' filled levels in amorphous InGaZnO₄ were compared with the mean optical depths of states in two sorts of transistor, which were put down to vacancies only by comparison with DFT. On average HSE06's were 17 and 31% too shallow, DD-PBE0's 36 and 13% too deep, and HISS's within 15%. HSE06's gap of amorphous InGaZnO₄ is 21% under measured ones, and DD-PBE0's and HISS's are 8 to 9% over.", "cell": {"atoms": "In24 Ga36 Zn12 O102", "side_Å": 13.13, "film's_density_g/cm³": 5.81}, "site": "cell 6, site 72 (InGa2), an O that was chosen at random, apart from its cell's others", "that_O_in_the_perfect_film": {"its_metals_(and_how_many_O_each_has)": "Ga at 1.84 Å (4 O), Ga at 1.85 Å (4 O), In at 2.16 Å (6 O)", "Bader_charge_e": -1.31, "electron's_potential_energy_over_the_mean_at_O_eV": -0.36, "atoms_within_3.5_Å_xyz": "O 0.00 0.00 0.00; Ga -1.21 -0.96 1.01; Ga -0.35 0.70 -1.68; In 1.91 -0.85 0.55; O 0.31 -1.68 1.94; O -0.97 2.40 -1.35; O 1.14 0.63 -2.74; O -2.26 -2.04 -0.04; O 2.35 -1.32 -1.44; O -1.84 -0.07 -2.48; O -2.48 -0.27 2.17; O 3.26 0.84 0.24; Ga -3.06 -0.83 -1.26"}, "cell's_gap_eV": {"r²SCAN": 1.62, "HSE06": 2.73, "DD-PBE0": 3.75, "HISS": 3.71, "HSE06, relaxed": 2.79}, "calculated_static_permittivity_in_the_correction": 12.9, "charges": [{"charge": "+2", "starting_structures": "27, of which 3 went to another place or bonding", "film's_change": {"furthest_move": "O by 1.23 Å", "move_over_0.5_Å": "6 O, 1 Zn and 3 Ga", "bonds_broken": "5 In–O, 5 Ga–O and 1 Zn–O", "bonds_made": "4 In–O, 3 Ga–O and 1 Zn–O"}, "atoms_within_3.5_Å_xyz": "O 1.10 0.53 -1.53; In 1.83 -0.74 0.05; O 0.34 -1.38 1.55; Ga -0.55 0.99 -2.02; Ga -1.50 -1.62 1.22; O -1.09 2.30 -0.85; O -1.97 -0.09 -2.48; O -2.42 -2.14 -0.23; O 3.28 0.86 0.20; O -2.67 -0.47 2.09; O 2.56 -1.60 -1.68", "formation_energy_eV": {"r²SCAN": 4.37, "HSE06": 4.56, "DD-PBE0": 5.48, "HISS": 5.63, "HSE06, relaxed": 4.63}, "of_which_the_images'_correction_in_r²SCAN_eV": 0.25, "a_lower_form_one_hop_away": {"hop": "the vacancy moves", "barrier_in_r²SCAN_eV": 0.54, "formation_energy_eV": {"r²SCAN": 3.99, "HSE06": 4.16, "DD-PBE0": 5.09, "HISS": 5.31, "HSE06, relaxed": 4.23}}}, {"charge": "+1", "starting_structures": "7, of which 2 gave electrons to the conduction band", "trapped_electrons": {"of_the_highest_filled_level": "Ga with 3 O has 24% (and gains 0.42 e), In with 5 O has 17% (and gains 0.27 e)", "closest_of_those_metals": "Ga–In at 3.38 Å, against 3.53 in the perfect film"}, "film's_change": {"furthest_move": "Zn by 1.04 Å", "move_over_0.5_Å": "1 Zn, 2 Ga and 1 O", "bonds_broken": "1 In–O, 1 Ga–O and 1 Zn–O", "bonds_made": "1 In–O, 2 Ga–O and 1 Zn–O"}, "trapped_electrons'_Kohn–Sham_level_eV": {"r²SCAN": -0.78, "HSE06": -1.29, "DD-PBE0": -2.18, "HISS": -1.81, "HSE06, relaxed": -1.31}, "formation_energy_eV": {"r²SCAN": 5.04, "HSE06": 5.21, "DD-PBE0": 5.73, "HISS": 6.12, "HSE06, relaxed": 5.17}, "of_which_the_images'_correction_in_r²SCAN_eV": 0.08}, {"charge": "0", "starting_structures": "25, of which 2 gave electrons to the conduction band", "trapped_electrons": {"of_the_highest_filled_level": "Ga with 3 O has 19% (and gains 0.69 e), Ga with 3 O has 15% (and gains 0.53 e)", "closest_of_those_metals": "Ga–Ga at 2.64 Å, against 3.28 in the perfect film"}, "film's_change": {"furthest_move": "Ga by 0.34 Å"}, "atoms_within_3.5_Å_xyz": "Ga -1.17 -0.74 0.74; Ga -0.41 0.57 -1.43; In 2.04 -0.94 0.63; O 0.33 -1.58 1.80; O -0.98 2.32 -1.16; O 1.07 0.59 -2.58; O 2.27 -1.42 -1.36; O -2.29 -2.02 -0.07; O -1.85 -0.06 -2.47; O -2.43 -0.24 2.07; O 3.23 0.81 0.26; Ga -3.11 -0.84 -1.31", "trapped_electrons'_Kohn–Sham_level_eV": {"r²SCAN": -1.54, "HSE06": -2.25, "DD-PBE0": -3.18, "HISS": -2.91, "HSE06, relaxed": -2.24}, "formation_energy_eV": {"r²SCAN": 4.28, "HSE06": 4.13, "DD-PBE0": 4.22, "HISS": 4.62, "HSE06, relaxed": 4.13}}], "level_(+2/0)_from_the_conduction_edge_eV": {"r²SCAN": -0.04, "HSE06": -0.21, "DD-PBE0": -0.63, "HISS": -0.51, "HSE06, relaxed": -0.25}, "that_level_with_the_lower_forms_one_hop_away_eV": {"r²SCAN": 0.14, "HSE06": -0.01, "DD-PBE0": -0.44, "HISS": -0.35, "HSE06, relaxed": -0.05}, "stable_charge_at_the_conduction_edge,_before_any_hop": {"r²SCAN": "0", "HSE06": "0", "DD-PBE0": "0", "HISS": "0", "HSE06, relaxed": "0"}, "those_methods_agree_on_it": true, "levels_with_every_charge_at_the_chosen_site_eV": {"(+2/+1)": {"r²SCAN": 0.67, "HSE06": 0.64, "DD-PBE0": 0.25, "HISS": 0.49, "HSE06, relaxed": 0.54}, "(+1/0)": {"r²SCAN": -0.76, "HSE06": -1.07, "DD-PBE0": -1.51, "HISS": -1.5, "HSE06, relaxed": -1.04}}, "correlation_energy_U_there,_the_second_electron's_level_less_the_first's_eV": {"r²SCAN": -1.42, "HSE06": -1.71, "DD-PBE0": -1.76, "HISS": -1.99, "HSE06, relaxed": -1.59}, "notes": ["At charge +2, the film doesn't go back once the defect is undone, but in r²SCAN stays 0.06 eV over where it began.", "In r²SCAN, the other charge is the stable one after that hop."], "note_on_the_runs": "A run of rough relaxations has up to four, with the time of all and the steps of the longest.", "run_times": ["rough r²SCAN relaxations of a search, in our DFT code, 37 runs (173 to 174 atoms): 66 to 1,903 s each on 4 vCPUs (AMD EPYC, Intel Xeon).", "relaxations with a learned potential, and not DFT, 2 runs (173 atoms): 5 to 6 s each on one shared H100.", "r²SCAN relaxation and single point, in our DFT code, 5 runs (173 to 174 atoms): 164 to 406 s each on 8 vCPUs (AMD EPYC, Intel Xeon).", "single points in HSE06, DD-PBE0, HISS, with the search for lower states, in our DFT code, 3 runs (173 to 174 atoms): 46 to 59 s each on one H100.", "HSE06 relaxation and single point, in our DFT code, 3 runs (173 to 174 atoms): 30 to 31 s each on one H100.", "single points in HSE06, DD-PBE0, HISS, with the search for lower states, in our DFT code (173 atoms): 5,212 s on 16 vCPUs (AMD EPYC).", "HSE06 relaxation and single point, in our DFT code (173 atoms): 2,714 s on 16 vCPUs (AMD EPYC).", "the molecule O₂ in each method, in our DFT code (2 atoms): 42 s on one H200.", "r²SCAN force constants by finite differences, in our DFT code (174 atoms): 220 s on 8 vCPUs (AMD EPYC).", "single points in r²SCAN, HSE06, DD-PBE0, HISS, with the search for lower states, in our DFT code (174 atoms): 141 s on one H100.", "single points in HSE06, with the search for lower states, in our DFT code (174 atoms): 43 s on one H100."]}